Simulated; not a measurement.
{"formula": "SrIrO3", "space_group": "C2/c", "property": "Raman spectrum", "method": {"name": "harmonic modes at Γ, from force constants by displacements in r²SCAN", "program": "The DFT code, with our own scripts for the modes and their symmetries", "known_error": "In our tests on 8 metals, half of 23 measured Raman lines were met within 2.1%, but three were 13 to 15% off."}, "notes": ["Only a few kinds of bond are examined in naming a mode's motion, so it may also stretch others.", "The lines' areas aren't calculated.", "Scattering by magnons is left out.", "The k-points can move a metal's low modes far: in our tests a denser mesh raised one by half in one metal, and made a large imaginary one real in another.", "Wavevectors q are in the reciprocal axes of the conventional cell.", "The values leave out spin–orbit coupling.", "The remaining notes are on the crystal's structure and ground state.", "A real form can lie above another if it is made at high pressure or temperature. DFT can also misrank two forms, as r²SCAN puts rutile above anatase, and hcp Co above bcc.", "Without a U, r²SCAN can turn an insulating oxide or halide with moments into a metal.", "r²SCAN can give a metal moments that are too large, or that the real one lacks, and can choose the wrong order."], "caution": "Some of these results are doubtful; see the notes after them.", "values": {"lines_allowed_by_symmetry": 42, "strongest_line_cm-1": null, "strongest_line_percent_of_area": null, "strongest_line_efficiency_1e-9_per_cm_per_sr": null, "total_efficiency_1e-9_per_cm_per_sr": null, "lines": [{"frequency_cm-1": 45, "symmetry": "Ag", "kinetic_energy_and_motion": "Sr 57%, O 24%, Ir 19%"}, {"frequency_cm-1": 51, "symmetry": "Bg", "kinetic_energy_and_motion": "Sr 56%, O 27%, Ir 17%"}, {"frequency_cm-1": 81, "symmetry": "Bg", "kinetic_energy_and_motion": "Sr 45%, Ir 34%, O 21%"}, {"frequency_cm-1": 103, "symmetry": "Ag", "kinetic_energy_and_motion": "Ir 44%, O 30%, Sr 25%"}, {"frequency_cm-1": 104, "symmetry": "Bg", "kinetic_energy_and_motion": "O 51%, Sr 27%, Ir 23%"}, {"frequency_cm-1": 105, "symmetry": "Bg", "kinetic_energy_and_motion": "Sr 53%, Ir 32%, O 15%"}, {"frequency_cm-1": 109, "symmetry": "Ag", "kinetic_energy_and_motion": "Sr 61%, Ir 27%"}, {"frequency_cm-1": 113, "symmetry": "Bg", "kinetic_energy_and_motion": "Sr 47%, Ir 39%"}, {"frequency_cm-1": 120, "symmetry": "Ag", "kinetic_energy_and_motion": "Sr 56%, O 36%"}, {"frequency_cm-1": 127, "symmetry": "Bg", "kinetic_energy_and_motion": "Sr 54%, Ir 34%"}, {"frequency_cm-1": 131, "symmetry": "Ag", "kinetic_energy_and_motion": "Sr 49%, Ir 40%"}, {"frequency_cm-1": 142, "symmetry": "Bg", "kinetic_energy_and_motion": "Sr 63%, O 19%, Ir 17%"}, {"frequency_cm-1": 151, "symmetry": "Ag", "kinetic_energy_and_motion": "Sr 48%, O 48%"}, {"frequency_cm-1": 164, "symmetry": "Ag", "kinetic_energy_and_motion": "Sr 42%, Ir 41%, O 17%"}, {"frequency_cm-1": 166, "symmetry": "Bg", "kinetic_energy_and_motion": "Sr 71%, Ir 21%"}, {"frequency_cm-1": 170, "symmetry": "Bg", "kinetic_energy_and_motion": "O 46%, Sr 34%, Ir 19%"}, {"frequency_cm-1": 183, "symmetry": "Ag", "kinetic_energy_and_motion": "Ir 53%, Sr 31%, O 16%"}, {"frequency_cm-1": 191, "symmetry": "Bg", "kinetic_energy_and_motion": "Sr 38%, O 35%, Ir 27%"}, {"frequency_cm-1": 196, "symmetry": "Ag", "kinetic_energy_and_motion": "O 55%, Sr 26%, Ir 19%"}, {"frequency_cm-1": 231, "symmetry": "Bg", "kinetic_energy_and_motion": "O 98%"}, {"frequency_cm-1": 286, "symmetry": "Ag", "kinetic_energy_and_motion": "O 99%"}, {"frequency_cm-1": 300, "symmetry": "Bg", "kinetic_energy_and_motion": "O 99%"}, {"frequency_cm-1": 314, "symmetry": "Bg", "kinetic_energy_and_motion": "O 96%"}, {"frequency_cm-1": 337, "symmetry": "Ag", "kinetic_energy_and_motion": "O 92%"}, {"frequency_cm-1": 347, "symmetry": "Ag", "kinetic_energy_and_motion": "O 89%"}, {"frequency_cm-1": 351, "symmetry": "Bg", "kinetic_energy_and_motion": "O 96%"}, {"frequency_cm-1": 360, "symmetry": "Bg", "kinetic_energy_and_motion": "O 93%"}, {"frequency_cm-1": 365, "symmetry": "Ag", "kinetic_energy_and_motion": "O 95%"}, {"frequency_cm-1": 399, "symmetry": "Bg", "kinetic_energy_and_motion": "O 96%"}, {"frequency_cm-1": 405, "symmetry": "Ag", "kinetic_energy_and_motion": "O 96%"}, {"frequency_cm-1": 410, "symmetry": "Bg", "kinetic_energy_and_motion": "O 93%; stretches Ir–O"}, {"frequency_cm-1": 488, "symmetry": "Ag", "kinetic_energy_and_motion": "O 96%; stretches Ir–O"}, {"frequency_cm-1": 504, "symmetry": "Ag", "kinetic_energy_and_motion": "O 95%; stretches Ir–O"}, {"frequency_cm-1": 506, "symmetry": "Bg", "kinetic_energy_and_motion": "O 90%; stretches Ir–O"}, {"frequency_cm-1": 542, "symmetry": "Bg", "kinetic_energy_and_motion": "O 94%; stretches Ir–O"}, {"frequency_cm-1": 584, "symmetry": "Ag", "kinetic_energy_and_motion": "O 93%; stretches Ir–O"}, {"frequency_cm-1": 590, "symmetry": "Bg", "kinetic_energy_and_motion": "O 98%; stretches Ir–O"}, {"frequency_cm-1": 595, "symmetry": "Ag", "kinetic_energy_and_motion": "O 98%; stretches Ir–O"}, {"frequency_cm-1": 628, "symmetry": "Bg", "kinetic_energy_and_motion": "O 99%; stretches Ir–O"}, {"frequency_cm-1": 636, "symmetry": "Ag", "kinetic_energy_and_motion": "O 99%; stretches Ir–O"}, {"frequency_cm-1": 645, "symmetry": "Bg", "kinetic_energy_and_motion": "O 99%; stretches Ir–O"}, {"frequency_cm-1": 650, "symmetry": "Ag", "kinetic_energy_and_motion": "O 99%; stretches Ir–O"}], "optical_modes_by_where_symmetry_allows_them": {"Raman": "20Ag + 22Bg", "infrared": "22Au + 23Bu"}}, "structure": {"cell": {"a": 5.612, "b": 9.569, "c": 14.219, "beta": 93.4}, "sites": [["Sr", "4e", 0, 0.0079, 0.25], ["Sr", "8f", 0.0156, 0.3337, 0.6003], ["Ir", "4a", 0, 0, 0], ["Ir", "8f", 0.021, 0.336, 0.1538], ["O", "4e", 0, 0.4953, 0.25], ["O", "8f", 0.0773, 0.1491, 0.094], ["O", "8f", 0.1738, 0.0939, 0.8999], ["O", "8f", 0.1972, 0.403, 0.455], ["O", "8f", 0.231, 0.2644, 0.2646]], "relaxed_in": "r²SCAN", "starting_structure": "a calculated one from the Materials Project"}, "ground_state": {"method": "r²SCAN", "program": "dft", "energy_above_hull_meV_per_atom": 36, "magnetic_order": "ferromagnetic"}, "notes_on_the_results": {"notes": ["In r²SCAN the crystal has no gap, so any laser would be in resonance.", "The lowest frequency is too near zero to tell whether the crystal would distort, since for such a vibration a real one under 20 cm⁻¹ can't be told from an imaginary one.", "Its harmonic spectrum, by frozen waves, has a mode of 70i cm⁻¹ at q = (1/2, 1/2, 0), so the crystal may distort at 0 K, and all of this is for the undistorted structure. r²SCAN can invent an imaginary mode in a magnetic metal: in our test it gave a stable ferromagnet (hcp Co) a large one, in two programs.", "The remaining notes are on the crystal's structure and ground state.", "The crystal lies 36 meV per atom above another structure of this formula, one built by analogy with a form of CaIrO₃, in space group Cmcm.", "The ground state leaves out spin–orbit coupling, which is strong on Ir, and can change or remove the moments, and with them the order and any gap.", "A further run with spin–orbit coupling ended with markedly other moments than the ground state's, which may or may not be the coupling's doing."]}, "run_times": {"this_property": ["r²SCAN finite-difference Γ-point phonons with their ground state (30 atoms, 252 k-points, spin-polarised): 5.5 h on 16 vCPUs (Intel Xeon)."]}}